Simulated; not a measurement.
{"series": "Knocking Zn, kicked with one shared ligand, off bare amorphous InGaZnO₄, along the normal, after a modification (O replaced by 2 F)", "what_changes": "the coverage, and with it the site", "about": "These values are gathered from the members' own records, and the series may have further members that aren't given here. A pair of members is compared in the methods that have both. The methods disagree on it if two put it in opposite orders, each by more than any stated margin, and it's otherwise too close to tell if one is within that margin. Signs are counted likewise. A percentage is null where the mean size is within the margin. Agreement between methods doesn't show that they're right.", "quantities": [{"quantity": "the least kick that takes it off, in eV", "methods_and_checks": ["Molecular dynamics in r²SCAN in VASP, on few k-points, with each threshold found to within 3%. Where surfaces are compared, each has one site, chosen for its few bonds to the host, and beside a foreign atom if any is. It needn't be the easiest site. A group's atoms all get the same velocity, and the threshold for a recoil of just one of them could be quite different. A sample was searched again in other functionals. Three thresholds in r²SCAN were checked against electron-beam damage. A threshold's largest part is the energy to free an atom, which was checked by 24 elements' cohesive energies, without zero-point or spin–orbit terms. In r²SCAN those are a mean of 0.36 eV (6%) off, and the differences between elements 0.51 eV (25%), of which 94% have the right sign. The three thresholds meet the marks that were set beforehand, and those differences miss theirs, of 20%. Neither check has a surface of this sort, so it's unchecked."], "members": [{"member": "4 in the cell, or 3.4 per nm²: ZnF from atom 77, with 5 bonds to F, Ga and O", "note": "ZnF₂ leaves. Its own record lists doubts.", "r²SCAN": 7.29}, {"member": "9 in the cell, or 7.7 per nm²: ZnF from atom 74, with 5 bonds to F, Ga and O", "note": "ZnF₂ leaves. Its own record lists doubts.", "r²SCAN": 6.9}]}, {"quantity": "the frozen removal energy, in eV", "methods_and_checks": ["In VASP, on few k-points. The energy to take the kicked atoms far away with every atom frozen, theirs and the slab's, as single points on the r²SCAN structure. The slab and the free atoms are each neutral, and each the lowest that a few starting spins led to. The other methods start from r²SCAN's electronic states, and only rVV10 has long-range dispersion. Nothing relaxes, so it's more than a desorption energy. It can't be measured."], "members": [{"member": "4 in the cell, or 3.4 per nm²: ZnF from atom 77, with 5 bonds to F, Ga and O", "note": "Its own record lists doubts.", "r²SCAN": 8.74, "r²SCAN+rVV10": 9.0, "PBEsol": 8.24, "RPBE": 6.6, "HSE06": 8.78}, {"member": "9 in the cell, or 7.7 per nm²: ZnF from atom 74, with 5 bonds to F, Ga and O", "note": "Its own record lists doubts.", "r²SCAN": 8.88, "r²SCAN+rVV10": 9.17, "PBEsol": 8.35, "RPBE": 6.58, "HSE06": 8.65}], "agreement": {"margin": 0.1, "all methods": {"on_each_member's_sign": {"agree": 2, "disagree": 0}, "on_each_pair's_order": {"agree": 0, "disagree": 1}}, "r²SCAN+rVV10 against r²SCAN": {"on_each_member's_sign": {"agree": 2, "disagree": 0}, "on_each_pair's_order": {"agree": 1, "disagree": 0}, "mean_difference": 0.275, "mean_absolute_difference_as_percent_of_the_mean_size": 3.1, "mean_absolute_difference_in_changes_between_members_as_percent_of_their_mean_size": 21.4}, "PBEsol against r²SCAN": {"on_each_member's_sign": {"agree": 2, "disagree": 0}, "on_each_pair's_order": {"agree": 1, "disagree": 0}, "mean_difference": -0.515, "mean_absolute_difference_as_percent_of_the_mean_size": 5.8, "mean_absolute_difference_in_changes_between_members_as_percent_of_their_mean_size": 21.4}, "RPBE against r²SCAN": {"on_each_member's_sign": {"agree": 2, "disagree": 0}, "on_each_pair's_order": {"agree": 0, "disagree": 0, "too_close_to_tell": 1}, "mean_difference": -2.22, "mean_absolute_difference_as_percent_of_the_mean_size": 25.2, "mean_absolute_difference_in_changes_between_members_as_percent_of_their_mean_size": 114.3}, "HSE06 against r²SCAN": {"on_each_member's_sign": {"agree": 2, "disagree": 0}, "on_each_pair's_order": {"agree": 0, "disagree": 1}, "mean_difference": -0.095, "mean_absolute_difference_as_percent_of_the_mean_size": 1.5, "mean_absolute_difference_in_changes_between_members_as_percent_of_their_mean_size": 192.9}}}]}